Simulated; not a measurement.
{"formula": "LiCrW2O8", "space_group": "C2/c", "property": "band gap", "method": {"name": "HSE06, without phonons or spin–orbit coupling, but for the values that name the coupling", "program": "dft", "known_error": "In our tests on 44 magnetic insulators of 3d metals, HSE06 missed the measured gap, mostly an edge of absorption, by 0.7 eV on average, and was usually too wide."}, "notes": ["Excitations within a partly filled d shell can absorb light far below this gap.", "That is with the moments along c, and is only an estimate, since a magnet's band edges may be other states in the two methods.", "Coordinates of k are in the reciprocal axes of the conventional cell.", "The remaining notes are on the crystal's structure and ground state.", "r²SCAN+U can choose the wrong magnetic order, or give one to a crystal that really has none."], "values": {"band_gap_eV": 3.8, "gap_type": "indirect", "valence_top_at": "zone-boundary point k = (0, 1, 0.5)", "conduction_bottom_at": "zone-boundary point k = (0.5, 0.5, 0)", "least_direct_gap_eV": 3.92, "least_direct_gap_at": "Γ", "band_gap_with_spin_orbit_eV": 3.77, "sizes_of_the_largest_moments_within_atomic_spheres_μB": {"Cr": 2.43}}, "structure": {"cell": {"a": 9.236, "b": 11.37, "c": 4.888, "beta": 90.41}, "sites": [["Li", "4e", 0, 0.1541, 0.25], ["Cr", "4e", 0, 0.6749, 0.25], ["W", "8f", 0.2494, 0.4086, 0.2597], ["O", "8f", 0.1183, 0.3187, 0.085], ["O", "8f", 0.1228, 0.1955, 0.6048], ["O", "8f", 0.135, 0.4399, 0.5815], ["O", "8f", 0.1465, 0.0476, 0.051]], "relaxed_in": "r²SCAN+U (U = 1 eV on Cr and 3 eV on W)", "starting_structure": "a calculated one from the Materials Project"}, "ground_state": {"method": "r²SCAN+U", "program": "dft", "energy_above_hull_meV_per_atom": 0, "band_gap_eV": 2.66, "band_gap_with_spin_orbit_eV": 2.63, "magnetic_order": "antiferromagnetic"}, "notes_on_the_results": {"notes": ["The gap with spin–orbit coupling is HSE06's, less the 0.03 eV that the coupling takes from the gap in r²SCAN+U on this structure."]}, "run_times": {"this_property": ["HSE06 single point with band energies (24 atoms, 30 k-points, bands at 4 k-points, spin-polarised): 90 s on 16 vCPUs (AMD EPYC)."]}}